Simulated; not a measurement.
{"material": "monolayer SnS on TaC(100)", "family": "contacts to monolayer semiconductors", "design": {"channel": "SnS", "contact": "TaC", "face": null}, "system": "monolayer SnS on TaC(100)", "channel": "SnS", "contact": "TaC", "contact_structure": "rock salt", "contact_face": "(100)", "method": "One unstrained sheet on a slab of the contact, relaxed in r²SCAN+rVV10 by our DFT code, with 0.1 eV of Gaussian smearing, from a structure that the learned potential PET-MAD had chosen and relaxed. The free sheet's HSE06 band edges, with spin–orbit shifts from r²SCAN in VASP, are placed by the electrostatic potential at the sheet's innermost atoms. The values are the cells' weighted mean.", "check_against_measurements": {"summary": "Against published spectra of 18 monolayers on clean conductors (such as those of Bruix et al.), hole barriers were 0.20 eV off (root mean square, and 0.64 at worst), and the change from one channel to another 0.13 eV off, while three monolayer transistors' electron barriers (Xing et al. and Liu et al.) were 0.16 to 0.63 eV under the calculated ones. The change from one contact to another is much less sure: in those spectra it was 0.23 eV off, no better than predicting no change (0.20), and in devices, mostly of thicker flakes that were calculated as one sheet, it was 0.34 eV off against 0.42, a gain that rests on one laboratory's series, with only 5 of 14 large calculated changes measured at half their size or more. One more measured contact gave no result, as its relaxation didn't settle. A later comparison, with one spectrum each of MoSSe, WSSe, PtTe₂, phosphorene, arsenene and PbI₂ (such as that of Sakano et al.), was worse: their hole barriers were 0.38 eV off (0.73 for phosphorene), and a change of channel 0.41 eV, against 0.73 for predicting none. Beyond those, only the dichalcogenides of Mo and W, PtSe₂, InSe and GaSe were compared. The other properties, the metallic compounds and most of the other contacts weren't.", "properties": {"electron barrier": {"bar": "missed, with an error of 0.23 eV in a change of contact in spectra, against 0.20 for predicting no change, though it met the bar in devices and, over all the spectra, for a change of channel", "least_change_taken_as_resolved": "0.45 eV"}, "hole barrier": {"bar": "missed, with an error of 0.23 eV in a change of contact in spectra, against 0.20 for predicting no change, though it met the bar in devices and, over all the spectra, for a change of channel", "least_change_taken_as_resolved": "0.45 eV"}}, "failed": {"a barrier's change between two contacts, against spectra": "an error in a change of 0.23 eV, against a bar of 0.40 and 0.20 for predicting no change, though it beat that against devices"}}, "limits": "This is an ideal, clean and static contact to an undoped sheet, unlike a metal that is evaporated straight onto one. The free sheet's edges are moved rigidly, which leaves out the contact's screening of the gap and the mixing of their states. Barriers read from transistors can be far lower. Only pure Fe, Co and Ni have spin, and no charge density wave is looked for, though a contact's free top layer can relax into one. The sheet can shift one thin slab's work function by up to about 0.3 eV.", "caution": "Some of these results are doubtful; see the notes after them.", "definitions": "The electron barrier is the sheet's conduction edge less the Fermi level, and the hole barrier the Fermi level less its valence edge. The spacing is between the two facing planes of atoms. The work of separation parts the two without letting either relax.", "free_sheet": {"structure": "puckered", "lattice_A": [3.959, 4.351], "ionisation_energy_eV": 5.134, "electron_affinity_eV": 2.996}, "values": {"electron_barrier_eV": 0.52, "hole_barrier_eV": 1.618, "work_function_of_slab_underside_eV": 3.673, "vacuum_level_change_on_adding_sheet_eV": -0.032, "rigid_work_of_separation_J_per_m2": 0.833, "spacing_between_outer_planes_A": 2.881}, "cells": [{"contact_thickness": "4 planes", "contact_strains": [0.044, -0.002], "area_A2": 103.35, "weight": 0.5, "values": {"electron_barrier_eV": 0.485, "hole_barrier_eV": 1.653, "work_function_of_slab_underside_eV": 3.643, "vacuum_level_change_on_adding_sheet_eV": -0.039, "rigid_work_of_separation_J_per_m2": 0.767, "spacing_between_outer_planes_A": 2.924}, "largest_force_eV_per_A": 0.023, "structure_from_learned_potential": {"cell_A": [[7.919, 4.351, 0.0], [-7.919, 8.701, 0.0], [0.0, 0.0, 26.712]], "symbols": ["Sn", "Sn", "S", "S", "Sn", "Sn", "S", "S", "Sn", "Sn", "S", "S", "Sn", "Sn", "S", "S", "Sn", "Sn", "S", "S", "Sn", "Sn", "S", "S", "Ta", "Ta", "Ta", "Ta", "Ta", "Ta", "Ta", "Ta", "Ta", "Ta", "C", "C", "C", "C", "C", "C", "C", "C", "C", "C", "Ta", "Ta", "Ta", "Ta", "Ta", "Ta", "Ta", "Ta", "Ta", "Ta", "C", "C", "C", "C", "C", "C", "C", "C", "C", "C", "Ta", "Ta", "Ta", "Ta", "Ta", "Ta", "Ta", "Ta", "Ta", "Ta", "C", "C", "C", "C", "C", "C", "C", "C", "C", "C", "Ta", "Ta", "Ta", "Ta", "Ta", "Ta", "Ta", "Ta", "Ta", "Ta", "C", "C", "C", "C", "C", "C", "C", "C", "C", "C"], "positions_A": [[-1.254, 10.154, 16.564], [0.647, 12.818, 19.207], [-1.318, 11.047, 18.92], [0.73, 13.106, 16.568], [-1.247, 15.12, 16.35], [0.702, 16.942, 19.551], [-1.29, 15.235, 19.348], [0.679, 17.382, 16.978], [2.493, 6.241, 16.576], [4.717, 8.292, 19.519], [2.666, 6.558, 19.156], [4.71, 8.699, 16.901], [2.702, 10.47, 16.663], [4.637, 12.619, 19.632], [2.644, 10.96, 19.201], [4.67, 12.905, 17.076], [2.789, 14.76, 16.484], [4.657, 17.191, 19.152], [2.732, 15.25, 19.029], [4.587, 17.733, 16.525], [6.661, 10.465, 16.633], [8.623, 12.575, 19.712], [6.651, 10.844, 19.204], [8.653, 13.011, 17.186], [-4.714, 7.798, 13.579], [-2.44, 3.931, 13.59], [-1.548, 6.955, 13.605], [-0.83, 10.048, 13.61], [0.078, -0.007, 13.624], [0.783, 3.116, 13.581], [1.614, 6.13, 13.595], [2.355, 9.156, 13.574], [3.921, 2.158, 13.589], [4.766, 5.146, 13.635], [5.936, 3.264, 13.739], [0.407, 8.055, 13.768], [1.188, 11.093, 13.743], [1.984, 1.077, 13.729], [2.756, 4.132, 13.752], [3.575, 7.19, 13.749], [-3.556, 5.872, 13.757], [-2.784, 8.911, 13.76], [-1.182, 1.949, 13.83], [-0.387, 4.999, 13.762], [1.188, 11.094, 11.448], [3.563, 7.178, 11.448], [-3.563, 5.873, 11.448], [-2.772, 8.919, 11.448], [-1.98, 11.964, 11.448], [-1.188, 1.958, 11.448], [-0.396, 5.003, 11.448], [0.396, 8.049, 11.448], [1.98, 1.088, 11.448], [2.772, 4.133, 11.448], [3.959, 2.175, 11.534], [-1.584, 6.961, 11.534], [-0.792, 10.006, 11.534], [0.0, 0.0, 11.534], [0.792, 3.045, 11.534], [1.584, 6.091, 11.534], [2.376, 9.136, 11.534], [-4.751, 7.831, 11.534], [4.751, 5.221, 11.534], [-2.376, 3.916, 11.534], [-0.792, 10.006, 9.341], [1.584, 6.091, 9.341], [2.376, 9.136, 9.341], [-4.751, 7.831, 9.341], [-3.959, 10.877, 9.341], [4.751, 5.221, 9.341], [-2.376, 3.916, 9.341], [-1.584, 6.961, 9.341], [-7.919, 8.701, 9.341], [0.792, 3.045, 9.341], [-5.939, 9.789, 9.239], [-3.563, 5.873, 9.239], [-2.772, 8.919, 9.239], [5.939, 3.263, 9.239], [-1.188, 1.958, 9.239], [-0.396, 5.003, 9.239], [0.396, 8.049, 9.239], [1.188, 11.094, 9.239], [2.772, 4.133, 9.239], [3.563, 7.178, 9.239], [-2.772, 8.919, 7.201], [-0.396, 5.003, 7.201], [0.396, 8.049, 7.201], [1.188, 11.094, 7.201], [-5.939, 9.789, 7.201], [2.772, 4.133, 7.201], [3.563, 7.178, 7.201], [-3.563, 5.873, 7.201], [-1.98, 11.964, 7.201], [-1.188, 1.958, 7.201], [-7.919, 8.701, 7.0], [2.376, 9.136, 7.0], [-4.751, 7.831, 7.0], [3.959, 2.175, 7.0], [4.751, 5.221, 7.0], [-2.376, 3.916, 7.0], [-1.584, 6.961, 7.0], [-0.792, 10.006, 7.0], [0.792, 3.045, 7.0], [1.584, 6.091, 7.0]]}, "structure_after_dft": {"cell_A": [[7.919, 4.351, 0.0], [-7.919, 8.701, 0.0], [0.0, 0.0, 26.712]], "symbols": ["Sn", "Sn", "S", "S", "Sn", "Sn", "S", "S", "Sn", "Sn", "S", "S", "Sn", "Sn", "S", "S", "Sn", "Sn", "S", "S", "Sn", "Sn", "S", "S", "Ta", "Ta", "Ta", "Ta", "Ta", "Ta", "Ta", "Ta", "Ta", "Ta", "C", "C", "C", "C", "C", "C", "C", "C", "C", "C", "Ta", "Ta", "Ta", "Ta", "Ta", "Ta", "Ta", "Ta", "Ta", "Ta", "C", "C", "C", "C", "C", "C", "C", "C", "C", "C", "Ta", "Ta", "Ta", "Ta", "Ta", "Ta", "Ta", "Ta", "Ta", "Ta", "C", "C", "C", "C", "C", "C", "C", "C", "C", "C", "Ta", "Ta", "Ta", "Ta", "Ta", "Ta", "Ta", "Ta", "Ta", "Ta", "C", "C", "C", "C", "C", "C", "C", "C", "C", "C"], "positions_A": [[-1.207, 10.199, 16.58], [0.718, 12.798, 19.291], [-1.264, 11.037, 18.963], [0.766, 13.129, 16.665], [-1.226, 15.075, 16.521], [0.72, 16.939, 19.574], [-1.266, 15.222, 19.33], [0.683, 17.374, 17.005], [2.555, 6.156, 16.561], [4.725, 8.297, 19.496], [2.722, 6.566, 19.129], [4.732, 8.719, 16.881], [2.734, 10.534, 16.667], [4.704, 12.62, 19.663], [2.699, 10.96, 19.224], [4.716, 12.948, 17.118], [2.831, 14.768, 16.502], [4.678, 17.135, 19.261], [2.736, 15.253, 19.045], [4.642, 17.647, 16.65], [6.687, 10.473, 16.598], [8.665, 12.583, 19.678], [6.693, 10.859, 19.178], [8.717, 13.04, 17.163], [-4.719, 7.794, 13.559], [-2.449, 3.935, 13.572], [-1.548, 6.955, 13.592], [-0.826, 10.031, 13.587], [0.07, -0.016, 13.586], [0.77, 3.096, 13.56], [1.627, 6.126, 13.58], [2.343, 9.163, 13.555], [3.908, 2.15, 13.576], [4.787, 5.156, 13.59], [5.931, 3.266, 13.694], [0.406, 8.046, 13.722], [1.178, 11.097, 13.708], [1.971, 1.081, 13.701], [2.766, 4.134, 13.715], [3.577, 7.189, 13.706], [-3.556, 5.87, 13.718], [-2.777, 8.917, 13.72], [-1.183, 1.948, 13.791], [-0.389, 4.995, 13.719], [1.188, 11.094, 11.422], [3.563, 7.178, 11.422], [-3.563, 5.873, 11.422], [-2.772, 8.919, 11.422], [-1.98, 11.964, 11.422], [-1.188, 1.958, 11.422], [-0.396, 5.003, 11.422], [0.396, 8.049, 11.422], [1.98, 1.088, 11.422], [2.772, 4.133, 11.422], [3.959, 2.175, 11.528], [-1.584, 6.961, 11.528], [-0.792, 10.006, 11.528], [0.0, 0.0, 11.528], [0.792, 3.045, 11.528], [1.584, 6.091, 11.528], [2.376, 9.136, 11.528], [-4.751, 7.831, 11.528], [4.751, 5.221, 11.528], [-2.376, 3.916, 11.528], [-0.792, 10.006, 9.346], [1.584, 6.091, 9.346], [2.376, 9.136, 9.346], [-4.751, 7.831, 9.346], [-3.959, 10.877, 9.346], [4.751, 5.221, 9.346], [-2.376, 3.916, 9.346], [-1.584, 6.961, 9.346], [-7.919, 8.701, 9.346], [0.792, 3.045, 9.346], [-5.939, 9.789, 9.224], [-3.563, 5.873, 9.224], [-2.772, 8.919, 9.224], [5.939, 3.263, 9.224], [-1.188, 1.958, 9.224], [-0.396, 5.003, 9.224], [0.396, 8.049, 9.224], [1.188, 11.094, 9.224], [2.772, 4.133, 9.224], [3.563, 7.178, 9.224], [-2.772, 8.919, 7.197], [-0.396, 5.003, 7.197], [0.396, 8.049, 7.197], [1.188, 11.094, 7.197], [-5.939, 9.789, 7.197], [2.772, 4.133, 7.197], [3.563, 7.178, 7.197], [-3.563, 5.873, 7.197], [-1.98, 11.964, 7.197], [-1.188, 1.958, 7.197], [-7.919, 8.701, 7.024], [2.376, 9.136, 7.024], [-4.751, 7.831, 7.024], [3.959, 2.175, 7.024], [4.751, 5.221, 7.024], [-2.376, 3.916, 7.024], [-1.584, 6.961, 7.024], [-0.792, 10.006, 7.024], [0.792, 3.045, 7.024], [1.584, 6.091, 7.024]]}}, {"contact_thickness": "5 planes", "contact_strains": [0.044, -0.002], "area_A2": 103.35, "weight": 0.5, "values": {"electron_barrier_eV": 0.555, "hole_barrier_eV": 1.583, "work_function_of_slab_underside_eV": 3.703, "vacuum_level_change_on_adding_sheet_eV": -0.024, "rigid_work_of_separation_J_per_m2": 0.9, "spacing_between_outer_planes_A": 2.839}, "largest_force_eV_per_A": 0.031, "structure_from_learned_potential": {"cell_A": [[7.919, 4.351, 0.0], [-7.919, 8.701, 0.0], [0.0, 0.0, 28.931]], "symbols": ["Sn", "Sn", "S", "S", "Sn", "Sn", "S", "S", "Sn", "Sn", "S", "S", "Sn", "Sn", "S", "S", "Sn", "Sn", "S", "S", "Sn", "Sn", "S", "S", "Ta", "Ta", "Ta", "Ta", "Ta", "Ta", "Ta", "Ta", "Ta", "Ta", "C", "C", "C", "C", "C", "C", "C", "C", "C", "C", "Ta", "Ta", "Ta", "Ta", "Ta", "Ta", "Ta", "Ta", "Ta", "Ta", "C", "C", "C", "C", "C", "C", "C", "C", "C", "C", "Ta", "Ta", "Ta", "Ta", "Ta", "Ta", "Ta", "Ta", "Ta", "Ta", "C", "C", "C", "C", "C", "C", "C", "C", "C", "C", "Ta", "Ta", "Ta", "Ta", "Ta", "Ta", "Ta", "Ta", "Ta", "Ta", "C", "C", "C", "C", "C", "C", "C", "C", "C", "C", "Ta", "Ta", "Ta", "Ta", "Ta", "Ta", "Ta", "Ta", "Ta", "Ta", "C", "C", "C", "C", "C", "C", "C", "C", "C", "C"], "positions_A": [[-7.502, 14.316, 18.705], [-5.634, 16.75, 21.37], [-7.562, 14.808, 21.25], [-5.709, 17.292, 18.746], [-7.802, 18.848, 18.794], [-5.572, 20.906, 21.741], [-7.621, 19.17, 21.372], [-5.577, 21.312, 19.123], [-3.629, 10.023, 18.853], [-1.662, 12.136, 21.931], [-3.635, 10.407, 21.423], [-1.627, 12.577, 19.405], [-3.62, 14.061, 18.779], [-1.725, 16.73, 21.431], [-3.69, 14.957, 21.13], [-1.638, 17.014, 18.794], [-3.621, 19.028, 18.568], [-1.672, 20.851, 21.774], [-3.665, 19.147, 21.575], [-1.696, 21.289, 19.201], [0.336, 14.389, 18.889], [2.273, 16.537, 21.853], [0.277, 14.88, 21.427], [2.304, 16.818, 19.296], [-4.816, 7.844, 15.806], [-2.296, 3.908, 15.842], [-1.593, 7.033, 15.798], [-0.76, 10.047, 15.812], [-0.02, 0.02, 15.79], [0.83, 3.012, 15.796], [1.543, 6.071, 15.806], [2.391, 9.058, 15.853], [3.997, 2.166, 15.822], [4.71, 5.263, 15.829], [5.951, 3.268, 15.989], [0.379, 8.046, 15.973], [1.199, 11.105, 15.969], [1.987, 1.086, 15.977], [2.758, 4.124, 15.981], [3.559, 7.178, 15.96], [-3.559, 5.864, 16.056], [-2.761, 8.915, 15.982], [-1.186, 1.955, 15.963], [-0.392, 4.992, 15.95], [1.188, 11.094, 13.676], [3.563, 7.178, 13.676], [-3.563, 5.873, 13.676], [-2.772, 8.919, 13.676], [-1.98, 11.964, 13.676], [-1.188, 1.958, 13.676], [-0.396, 5.003, 13.676], [0.396, 8.049, 13.676], [1.98, 1.088, 13.676], [2.772, 4.133, 13.676], [3.959, 2.175, 13.738], [-1.584, 6.961, 13.738], [-0.792, 10.006, 13.738], [0.0, 0.0, 13.738], [0.792, 3.045, 13.738], [1.584, 6.091, 13.738], [2.376, 9.136, 13.738], [-4.751, 7.831, 13.738], [4.751, 5.221, 13.738], [-2.376, 3.916, 13.738], [-0.792, 10.006, 11.498], [1.584, 6.091, 11.498], [2.376, 9.136, 11.498], [-4.751, 7.831, 11.498], [-3.959, 10.877, 11.498], [4.751, 5.221, 11.498], [-2.376, 3.916, 11.498], [-1.584, 6.961, 11.498], [-7.919, 8.701, 11.498], [0.792, 3.045, 11.498], [-5.939, 9.789, 11.496], [-3.563, 5.873, 11.496], [-2.772, 8.919, 11.496], [5.939, 3.263, 11.496], [-1.188, 1.958, 11.496], [-0.396, 5.003, 11.496], [0.396, 8.049, 11.496], [1.188, 11.094, 11.496], [2.772, 4.133, 11.496], [3.563, 7.178, 11.496], [-2.772, 8.919, 9.333], [-0.396, 5.003, 9.333], [0.396, 8.049, 9.333], [1.188, 11.094, 9.333], [-5.939, 9.789, 9.333], [2.772, 4.133, 9.333], [3.563, 7.178, 9.333], [-3.563, 5.873, 9.333], [-1.98, 11.964, 9.333], [-1.188, 1.958, 9.333], [-7.919, 8.701, 9.256], [2.376, 9.136, 9.256], [-4.751, 7.831, 9.256], [3.959, 2.175, 9.256], [4.751, 5.221, 9.256], [-2.376, 3.916, 9.256], [-1.584, 6.961, 9.256], [-0.792, 10.006, 9.256], [0.792, 3.045, 9.256], [1.584, 6.091, 9.256], [-4.751, 7.831, 7.206], [-2.376, 3.916, 7.206], [-1.584, 6.961, 7.206], [-0.792, 10.006, 7.206], [-7.919, 8.701, 7.206], [0.792, 3.045, 7.206], [1.584, 6.091, 7.206], [2.376, 9.136, 7.206], [-3.959, 10.877, 7.206], [4.751, 5.221, 7.206], [-1.98, 11.964, 7.0], [0.396, 8.049, 7.0], [1.188, 11.094, 7.0], [-5.939, 9.789, 7.0], [2.772, 4.133, 7.0], [3.563, 7.178, 7.0], [-3.563, 5.873, 7.0], [-2.772, 8.919, 7.0], [-1.188, 1.958, 7.0], [-0.396, 5.003, 7.0]]}, "structure_after_dft": {"cell_A": [[7.919, 4.351, 0.0], [-7.919, 8.701, 0.0], [0.0, 0.0, 28.931]], "symbols": ["Sn", "Sn", "S", "S", "Sn", "Sn", "S", "S", "Sn", "Sn", "S", "S", "Sn", "Sn", "S", "S", "Sn", "Sn", "S", "S", "Sn", "Sn", "S", "S", "Ta", "Ta", "Ta", "Ta", "Ta", "Ta", "Ta", "Ta", "Ta", "Ta", "C", "C", "C", "C", "C", "C", "C", "C", "C", "C", "Ta", "Ta", "Ta", "Ta", "Ta", "Ta", "Ta", "Ta", "Ta", "Ta", "C", "C", "C", "C", "C", "C", "C", "C", "C", "C", "Ta", "Ta", "Ta", "Ta", "Ta", "Ta", "Ta", "Ta", "Ta", "Ta", "C", "C", "C", "C", "C", "C", "C", "C", "C", "C", "Ta", "Ta", "Ta", "Ta", "Ta", "Ta", "Ta", "Ta", "Ta", "Ta", "C", "C", "C", "C", "C", "C", "C", "C", "C", "C", "Ta", "Ta", "Ta", "Ta", "Ta", "Ta", "Ta", "Ta", "Ta", "Ta", "C", "C", "C", "C", "C", "C", "C", "C", "C", "C"], "positions_A": [[-7.381, 14.264, 18.689], [-5.584, 16.705, 21.408], [-7.535, 14.774, 21.205], [-5.67, 17.23, 18.799], [-7.77, 18.725, 18.738], [-5.531, 20.856, 21.672], [-7.552, 19.14, 21.298], [-5.509, 21.292, 19.045], [-3.584, 10.005, 18.786], [-1.601, 12.084, 21.901], [-3.568, 10.366, 21.379], [-1.534, 12.57, 19.399], [-3.54, 14.024, 18.765], [-1.638, 16.718, 21.46], [-3.622, 14.953, 21.101], [-1.543, 17.029, 18.838], [-3.582, 18.97, 18.618], [-1.646, 20.789, 21.764], [-3.629, 19.077, 21.578], [-1.688, 21.235, 19.197], [0.39, 14.421, 18.894], [2.361, 16.484, 21.888], [0.347, 14.852, 21.442], [2.385, 16.798, 19.35], [-4.868, 7.867, 15.838], [-2.262, 3.886, 15.852], [-1.638, 7.035, 15.818], [-0.719, 10.04, 15.836], [-0.064, 0.04, 15.809], [0.862, 2.993, 15.813], [1.487, 6.076, 15.842], [2.444, 9.053, 15.86], [4.035, 2.15, 15.853], [4.677, 5.258, 15.848], [5.956, 3.26, 15.985], [0.386, 8.051, 15.972], [1.199, 11.113, 15.967], [1.979, 1.09, 15.983], [2.762, 4.13, 15.977], [3.556, 7.178, 15.961], [-3.555, 5.866, 16.062], [-2.772, 8.917, 15.979], [-1.193, 1.96, 15.973], [-0.403, 4.994, 15.956], [1.188, 11.094, 13.732], [3.563, 7.178, 13.732], [-3.563, 5.873, 13.732], [-2.772, 8.919, 13.732], [-1.98, 11.964, 13.732], [-1.188, 1.958, 13.732], [-0.396, 5.003, 13.732], [0.396, 8.049, 13.732], [1.98, 1.088, 13.732], [2.772, 4.133, 13.732], [3.959, 2.175, 13.725], [-1.584, 6.961, 13.725], [-0.792, 10.006, 13.725], [0.0, 0.0, 13.725], [0.792, 3.045, 13.725], [1.584, 6.091, 13.725], [2.376, 9.136, 13.725], [-4.751, 7.831, 13.725], [4.751, 5.221, 13.725], [-2.376, 3.916, 13.725], [-0.792, 10.006, 11.507], [1.584, 6.091, 11.507], [2.376, 9.136, 11.507], [-4.751, 7.831, 11.507], [-3.959, 10.877, 11.507], [4.751, 5.221, 11.507], [-2.376, 3.916, 11.507], [-1.584, 6.961, 11.507], [-7.919, 8.701, 11.507], [0.792, 3.045, 11.507], [-5.939, 9.789, 11.517], [-3.563, 5.873, 11.517], [-2.772, 8.919, 11.517], [5.939, 3.263, 11.517], [-1.188, 1.958, 11.517], [-0.396, 5.003, 11.517], [0.396, 8.049, 11.517], [1.188, 11.094, 11.517], [2.772, 4.133, 11.517], [3.563, 7.178, 11.517], [-2.772, 8.919, 9.31], [-0.396, 5.003, 9.31], [0.396, 8.049, 9.31], [1.188, 11.094, 9.31], [-5.939, 9.789, 9.31], [2.772, 4.133, 9.31], [3.563, 7.178, 9.31], [-3.563, 5.873, 9.31], [-1.98, 11.964, 9.31], [-1.188, 1.958, 9.31], [-7.919, 8.701, 9.294], [2.376, 9.136, 9.294], [-4.751, 7.831, 9.294], [3.959, 2.175, 9.294], [4.751, 5.221, 9.294], [-2.376, 3.916, 9.294], [-1.584, 6.961, 9.294], [-0.792, 10.006, 9.294], [0.792, 3.045, 9.294], [1.584, 6.091, 9.294], [-4.751, 7.831, 7.216], [-2.376, 3.916, 7.216], [-1.584, 6.961, 7.216], [-0.792, 10.006, 7.216], [-7.919, 8.701, 7.216], [0.792, 3.045, 7.216], [1.584, 6.091, 7.216], [2.376, 9.136, 7.216], [-3.959, 10.877, 7.216], [4.751, 5.221, 7.216], [-1.98, 11.964, 7.034], [0.396, 8.049, 7.034], [1.188, 11.094, 7.034], [-5.939, 9.789, 7.034], [2.772, 4.133, 7.034], [3.563, 7.178, 7.034], [-3.563, 5.873, 7.034], [-2.772, 8.919, 7.034], [-1.188, 1.958, 7.034], [-0.396, 5.003, 7.034]]}}], "notes_on_the_results": {"notes": ["a bond in the sheet has changed by over 10%, so the barriers only say where the free sheet's edges would lie"]}, "run_times": ["starting structure from the learned potential PET-MAD, 2 runs (104 to 124 atoms): 73 to 92 s each on 16 vCPUs (AMD EPYC).", "r²SCAN+rVV10 relaxation in our DFT code, 2 runs (104 to 124 atoms): 188 to 557 s each on 60 vCPUs (AMD EPYC, Intel Xeon).", "r²SCAN+rVV10 single point in our DFT code, 2 runs (104 to 124 atoms): 147 to 148 s each on 60 vCPUs (AMD EPYC).", "r²SCAN+rVV10 single points on the whole and its two parts in our DFT code, 2 runs (104 to 124 atoms): 260 to 269 s each on 60 vCPUs (AMD EPYC, Intel Xeon)."]}